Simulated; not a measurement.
{"formula": "TlSe", "space_group": "I4/mcm", "property": "relaxed structure and ground state", "method": {"name": "BLYP", "program": "dft", "in_general": "The crystal is relaxed with density functional theory in a plane-wave PAW code, using BLYP, a GGA functional, with spin. DFT starts from a learned potential's guess (PET-MAD or PET-OMat) where that lies near the starting structure, and from the starting structure too where the guess goes far. A few collinear magnetic orders are tried wherever a moment survives, and the relaxation keeps the starting symmetry unless such an order lowers it. All this is at 0 K, for perfectly ordered crystals, without zero-point energy, spin–orbit coupling, a Hubbard U or long-range dispersion forces.", "caveats": ["Spin–orbit coupling, which is left out, may narrow or close this gap. In our tests on 202 insulators with thallium, pooled over methods from PBE and r²SCAN to hybrids and G₀W₀, it took 0.15 eV off the gap in the median, and up to 1.0."]}, "values": {"volume_Å3_per_atom": 34.34, "density_g_per_cm3": 6.85, "formation_energy_eV_per_atom": -0.28, "band_gap_eV": 0.56, "least_direct_gap_eV": 0.9, "magnetic_order": "none"}, "structure": {"cell": {"a": 8.626, "c": 7.383}, "sites": [["Tl", "4a", 0, 0, 0.25], ["Tl", "4b", 0, 0.5, 0.25], ["Se", "8h", 0.1706, 0.6706, 0]], "relaxed_in": "BLYP", "starting_structure": "a measured one from the Crystallography Open Database", "before_relaxation": {"space_group": "I4/mcm", "cell": {"a": 8.02, "c": 6.971}, "sites": [["Tl", "4a", 0, 0, 0.25], ["Tl", "4b", 0, 0.5, 0.25], ["Se", "8h", 0.1784, 0.6784, 0]]}}, "measured": ["Measured at an unlisted temperature: a = 8.020 Å and c = 6.971 Å (Bradtmöller et al., Zeitschrift für anorganische und allgemeine Chemie 620, 1073, 1994; COD 1523293). The relaxed volume is 22.5% larger. In the measured cell, the relaxed fractional coordinates put every atom within 0.09 Å of its measured place."], "notes_on_the_results": {"notes": ["Relaxed TlSe: space group I4/mcm, 8 atoms in the primitive cell, 34.34 Å³ per atom, 6.85 g/cm³", "Neighbours: Tl1 has 2 Tl at 3.69 Å (180° apart). Tl2 has 4 Se at 2.78 Å [TlSe₄ tetrahedron, angles 97 to 116°]. Se has 2 Tl at 2.78 Å (83° apart).", "The strongest bonds, judged by their lengths, form chains, and the shortest contact between those is Tl–Se at 3.69 Å.", "Formation energy: −0.280 eV per atom, from hcp Tl (space group P6_3/mmc) and trigonal Se (space group P3_121).", "Magnetism: no moments survive from a start with parallel spins.", "Band gap (BLYP): 0.56 eV, indirect, from the zone-boundary point k = (1, 0, 0) to a point near k = (0.5, 0.5, 0.25). The least direct gap is 0.90 eV, at a point near k = (0.5, 0.5, 0.23). Spin–orbit coupling, which is left out, may narrow or close this gap. In our tests on 202 insulators with thallium, pooled over methods from PBE and r²SCAN to hybrids and G₀W₀, it took 0.15 eV off the gap in the median, and up to 1.0. Here k is in the reciprocal axes of the conventional cell."]}, "run_times": {"this_calculation": ["BLYP single point (8 atoms, 45 k-points, spin-polarised): 18 s on 4 vCPUs (Intel Xeon).", "BLYP relaxation, 2 runs (8 atoms): 20 s (144 k-points, 3 steps) and 49 s (72 k-points, 9 steps) on 4 vCPUs (AMD EPYC).", "BLYP single point with band energies, 4 runs (8 atoms, 5×5×5 k-mesh): from 5 s (bands at 10 k-points) to 11 s (bands at 60 k-points) on 4 vCPUs (AMD EPYC), summing to 28 s.", "Together these used 7.7 vCPU-minutes."]}}